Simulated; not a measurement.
{"formula": "NaLi2BiBr6", "space_group": "R3", "property": "band gap", "method": {"name": "HSE06, without phonons or spin–orbit coupling, but for the values that name the coupling", "program": "dft", "known_error": "In our tests on 56 compounds of Tl, Pb or Bi, HSE06 without spin–orbit coupling missed the measured gap by 0.5 eV on average, and was usually too wide."}, "notes": ["HSE06's band edges were sought on its k-mesh, at points where the ground state's bands lie at or near their edges, and where its own levels pointed to a narrower gap. So a place that symmetry doesn't fix is usually taken from those bands, and is only rough.", "The change that spin–orbit coupling makes to the gap is from HSE06 made self-consistent with it.", "In our tests on 16 gaps under 4 eV, HSE06 with the coupling was 0.2 eV narrower than measured on average, and it can be 1 eV narrower in an ionic crystal.", "Coordinates of k are in the reciprocal axes of the conventional cell."], "structure": {"cell": {"a": 7.037, "c": 19.166}, "sites": [["Na", "3a", 0, 0, 0], ["Li", "3a", 0, 0, 0.1938], ["Li", "3a", 0, 0, 0.7034], ["Bi", "3a", 0, 0, 0.51], ["Br", "9b", 0.0321, 0.3422, 0.7717], ["Br", "9b", 0.0422, 0.7039, 0.2717]], "relaxed_in": "r²SCAN+rVV10", "starting_structure": "a calculated one from the Alexandria database"}, "values": {"band_gap_eV": 4.15, "gap_type": "indirect", "valence_top_at": "near k = (0.28, −0.17, 0.11)", "conduction_bottom_at": "zone-boundary point k = (0, 0, 1.5)", "least_direct_gap_eV": 4.37, "least_direct_gap_at": "zone-boundary point k = (0, 0, 1.5)", "band_gap_with_spin_orbit_eV": 3.1, "gap_type_with_spin_orbit": "indirect, but nearly direct", "least_direct_gap_with_spin_orbit_eV": 3.12}, "ground_state": {"method": "r²SCAN+rVV10", "program": "dft", "energy_above_hull_meV_per_atom": 13, "band_gap_eV": 3.64, "band_gap_with_spin_orbit_eV": 2.62, "magnetic_order": "none"}, "run_times": {"this_property": ["HSE06 single point with band energies, 2 runs (10 atoms): 18 s (16 k-points, bands at 4 k-points) and 29 s (25 k-points, bands at 7 k-points) on 16 vCPUs (Intel Xeon).", "HSE06+SOC single point with band energies (10 atoms, 16 k-points, bands at 4 k-points): 2.1 min on 16 vCPUs (Intel Xeon).", "Together these used 46 vCPU-minutes."]}}